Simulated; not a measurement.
{"material": "amorphous SiO₂/largely crystalline HfO₂ with an oxide layer of 75% Nb and 25% Ga", "family": "dipole layers between amorphous silica and largely crystalline hafnia", "design": {"dopant": "Ga", "codopant": "Nb", "share": 75}, "added_cations_1e14_per_cm2": {"Ga": 1.81, "Nb": 5.44}, "method": "Learned potentials made this structure. NEP89 quenched the two films, and PET-MAD relaxed them, and then, with every mass set to 25 u, melted the middle of the stack at 5000 K, held it at 3200 K for 4.5 ps, cooled it to 1400 K in 9 ps and then to 100 K, and relaxed it. r²SCAN at 500 eV (PAW, Γ point, dipole correction) then relaxed it for up to 12 steps, towards 0.12 eV/Å. Atoms tagged 0 stayed where the potentials put them, and those tagged 2 moved as one body. The undoped stacks' and crystalline oxides' values were calculated beforehand in the DFT code, with the same PAW files. A threshold shift is the vacuum step of a blank, which is the same stack with a layer of HfO₂, less this stack's.", "check_against_measurements": "This method missed its check: for six elements, differences between mean shifts were 0.32 V off, where 0.25 was allowed and predicting no change gives 0.44. That supports a large change's direction, and not its size. The other quantities are unchecked. No measured shift was compared for Ga. No measured shift was compared for Nb.", "limits": "There is no silicon channel, gate metal or fixed charge, and the layer was put at the interface by hand. The potentials have no explicit long-range electrostatics. PET-MAD's energies favour large dipoles more than r²SCAN's do, so it probably exaggerates differences between layers. The slab's free faces can set its gap. The melt's height is fixed by an assumed volume for each oxide, which the added thickness mostly repeats.", "note": "This is one small glass. Its step scatters from glass to glass by 0.6 to 1.2 V, depending on the layer, so only the mean of many is a prediction. A state's shares are as the DFT code divides it among the atoms, and another division would give other shares.", "zero_of_the_shifts": "The blank only adds HfO₂ to HfO₂, which should shift nothing, yet its vacuum step lies 0.26 ± 0.05 V from that of the stack with no layer, for an unknown cause. So the zero of these shifts is unsure by about that much, and those from the blank were mostly more negative than the measured ones. This layer's mean shift is negative from the blank and positive from the stack with no layer, so the calculation doesn't show which way it moves a threshold.", "threshold_shift_of_all_cells_V": {"mean": -0.053, "standard_error": 0.064, "cells": 125, "mean_from_the_stack_with_no_layer": 0.201}, "r2SCAN": {"vacuum_step_hafnia_less_silica_eV": 0.328, "slab_gap_eV": 2.867, "highest_filled_state_shares": {"O": 0.95, "Si": 0.0, "Hf": 0.05, "Nb": 0.0, "Ga": 0.0}, "lowest_empty_state_shares": {"O": 0.54, "Si": 0.44, "Hf": 0.0, "Nb": 0.01, "Ga": 0.0}, "threshold_shift_V": -1.967, "largest_force_left_eV_per_angstrom": 0.12, "dopants": {"Ga": {"effective_coordination_number": 3.93, "oxygen_bond_angstrom": 1.821, "share_of_its_oxygens_on_Si": 0.38, "share_of_its_oxygens_on_Hf": 0.0}, "Nb": {"effective_coordination_number": 4.53, "oxygen_bond_angstrom": 1.906, "share_of_its_oxygens_on_Si": 0.12, "share_of_its_oxygens_on_Hf": 0.62}}, "Si_O_Si_bridges": 43, "oxygens_on_one_Si": 9, "O_O_bonds": 0}, "HSE06_on_that_structure": {"vacuum_step_hafnia_less_silica_eV": 0.279, "slab_gap_eV": 3.916}, "structure_from_the_learned_potentials": {"cell_angstrom": [10.5, 10.5, 30.0], "elements": "O O Si O Si O Si O O O O Si O Si O O Si O O O O O O Si O O O O Si O O O Si Si Si O O Si O O Si O Si O O Si Si O O Si O Si Si O Si Si O O O O O O O O O O O Si O O Si Si O O Hf Hf O O O Hf Hf O O O O Hf Hf O Hf O Hf Hf O O O O O O O Hf Hf O O O O O O O O O Hf Hf O O O Hf Hf O O Hf O Hf O O O O Hf O Hf Hf O Hf Hf O O O O O Hf O Hf O O O Nb Nb O O Ga O O O O O O O Nb O O Ga O O O O Nb Nb O O Nb O", "tags": "00001100111011010101000000110000100001011011001110101111010001100100101011122122111212212221211121221111211112211212122221222111222112221212122111111111111111111111111111", "positions_angstrom": [[2.664, 7.051, 7.691], [5.564, 3.476, 8.163], [6.219, 0.589, 7.193], [2.446, 10.055, 9.103], [4.104, 5.252, 11.211], [5.467, 8.584, 11.762], [6.163, 3.412, 6.662], [1.375, 8.033, 5.659], [7.287, 7.299, 12.998], [6.82, 6.726, 10.382], [10.414, 8.052, 12.15], [8.824, 4.387, 7.48], [5.158, 5.897, 12.257], [5.98, 2.154, 16.904], [7.292, 1.156, 8.305], [0.383, 5.56, 11.176], [5.41, 6.345, 6.169], [3.97, 6.614, 10.216], [6.736, 7.254, 5.86], [0.136, 10.018, 10.382], [0.376, 8.959, 7.91], [8.032, 5.595, 8.16], [9.531, 3.603, 8.721], [0.558, 3.048, 8.743], [3.46, 4.846, 8.741], [6.916, 9.828, 6.458], [5.814, 1.717, 18.442], [8.118, 1.625, 10.946], [0.179, 8.973, 6.312], [4.008, 6.889, 5.475], [3.392, 2.081, 8.763], [5.607, 4.732, 5.845], [1.204, 4.214, 11.49], [7.649, 8.38, 6.65], [3.836, 6.4, 8.618], [9.908, 4.815, 6.34], [5.872, 1.86, 6.196], [0.037, 9.678, 11.996], [5.21, 6.528, 7.767], [1.366, 7.778, 10.026], [8.137, 1.052, 12.588], [7.77, 8.082, 8.261], [6.207, 7.12, 11.87], [9.354, 7.094, 9.926], [9.162, 8.438, 6.013], [3.307, 0.58, 8.14], [7.948, 6.819, 9.24], [9.178, 10.343, 12.534], [0.327, 3.439, 12.584], [0.934, 4.253, 6.234], [2.69, 4.779, 11.857], [4.21, 3.451, 9.027], [7.145, 1.042, 9.872], [5.928, 0.191, 10.348], [1.089, 9.217, 9.325], [5.513, 10.176, 11.907], [0.987, 2.714, 5.613], [4.676, 3.815, 10.566], [1.383, 4.032, 7.764], [1.86, 5.415, 5.601], [4.829, 0.07, 7.889], [1.21, 3.184, 10.207], [6.678, 0.369, 12.811], [2.594, 0.757, 6.686], [7.766, 3.491, 6.681], [8.513, 2.261, 13.531], [0.278, 0.039, 5.805], [2.464, 6.873, 6.071], [4.107, 0.32, 12.183], [0.528, 1.597, 7.994], [0.144, 7.094, 10.866], [1.073, 1.298, 6.464], [2.612, 0.01, 20.283], [5.101, 3.391, 20.897], [8.699, 5.065, 20.472], [2.52, 8.651, 24.105], [1.05, 8.654, 22.711], [7.079, 1.237, 16.133], [9.02, 8.662, 22.504], [2.522, 1.649, 24.104], [0.79, 6.741, 19.139], [7.8, 0.249, 20.206], [9.563, 9.997, 16.931], [1.374, 10.402, 24.525], [2.155, 8.154, 19.536], [2.521, 5.147, 24.102], [10.438, 3.4, 22.989], [8.829, 2.348, 18.178], [7.774, 5.153, 24.089], [3.819, 6.9, 24.474], [5.184, 6.902, 22.999], [6.13, 1.667, 20.333], [3.818, 10.4, 24.48], [7.732, 3.048, 20.528], [1.893, 5.3, 20.072], [9.269, 3.382, 15.876], [9.021, 1.652, 22.507], [5.879, 6.303, 15.529], [1.053, 5.15, 22.706], [5.182, 10.401, 23.001], [6.169, 7.001, 19.257], [10.104, 6.71, 20.801], [9.835, 4.958, 18.74], [4.77, 6.836, 20.799], [3.766, 8.655, 22.518], [10.286, 3.493, 20.796], [0.047, 7.246, 17.2], [7.559, 7.115, 20.729], [5.042, 8.563, 18.83], [6.296, 8.652, 22.705], [5.185, 3.4, 22.998], [1.289, 3.615, 18.71], [3.132, 3.339, 19.11], [6.298, 1.65, 22.712], [3.569, 4.348, 15.522], [10.439, 6.902, 22.987], [3.832, 4.839, 20.237], [9.071, 6.905, 24.457], [6.628, 10.399, 24.523], [7.773, 8.653, 24.09], [9.024, 5.153, 22.504], [8.646, 8.859, 20.415], [1.374, 3.402, 24.525], [9.069, 10.404, 24.467], [3.77, 1.648, 22.518], [7.696, 8.242, 18.445], [8.984, 1.399, 16.424], [10.249, 10.411, 20.868], [7.776, 1.65, 24.094], [10.436, 10.404, 22.992], [3.818, 3.397, 24.474], [3.9, 8.888, 20.357], [9.301, 1.77, 20.227], [6.298, 5.153, 22.704], [6.629, 3.405, 24.52], [1.376, 6.899, 24.52], [8.36, 6.12, 16.414], [9.069, 3.403, 24.46], [1.32, 6.438, 15.853], [3.77, 5.147, 22.518], [8.228, 4.428, 17.4], [1.052, 1.652, 22.709], [6.63, 6.903, 24.518], [5.174, 10.444, 20.917], [4.473, 5.698, 16.463], [1.123, 10.074, 15.69], [0.526, 5.116, 14.656], [0.017, 0.956, 15.12], [2.715, 0.713, 13.189], [1.286, 10.224, 12.803], [3.263, 7.002, 16.022], [10.181, 8.691, 19.137], [7.262, 5.24, 18.993], [4.56, 1.911, 16.167], [4.671, 5.689, 18.404], [6.384, 3.738, 16.789], [9.641, 3.914, 14.045], [0.612, 1.547, 19.092], [1.578, 2.727, 16.784], [7.538, 6.656, 14.677], [0.901, 8.351, 15.077], [8.053, 8.361, 15.382], [1.676, 10.049, 17.492], [1.633, 5.374, 17.547], [1.131, 10.174, 19.332], [8.883, 8.213, 16.982], [8.36, 5.12, 13.81], [2.603, 2.463, 13.712], [2.928, 2.547, 15.547], [2.742, 0.326, 15.076]]}, "structure_after_r2SCAN": {"cell_angstrom": [10.5, 10.5, 30.0], "elements": "O O Si O Si O Si O O O O Si O Si O O Si O O O O O O Si O O O O Si O O O Si Si Si O O Si O O Si O Si O O Si Si O O Si O Si Si O Si Si O O O O O O O O O O O Si O O Si Si O O Hf Hf O O O Hf Hf O O O O Hf Hf O Hf O Hf Hf O O O O O O O Hf Hf O O O O O O O O O Hf Hf O O O Hf Hf O O Hf O Hf O O O O Hf O Hf Hf O Hf Hf O O O O O Hf O Hf O O O Nb Nb O O Ga O O O O O O O Nb O O Ga O O O O Nb Nb O O Nb O", "tags": "00001100111011010101000000110000100001011011001110101111010001100100101011122122111212212221211121221111211112211212122221222111222112221212122111111111111111111111111111", "positions_angstrom": [[2.664, 7.051, 7.691], [5.564, 3.476, 8.163], [6.219, 0.589, 7.193], [2.446, 10.055, 9.103], [4.186, 5.254, 11.194], [5.91, 8.458, 12.063], [6.163, 3.412, 6.662], [1.375, 8.033, 5.659], [7.584, 6.735, 13.034], [6.943, 6.669, 10.42], [10.453, 7.94, 12.134], [8.824, 4.387, 7.48], [5.248, 5.833, 12.257], [6.633, 1.313, 17.199], [7.292, 1.156, 8.305], [0.413, 5.46, 11.208], [5.41, 6.345, 6.169], [4.049, 6.62, 10.206], [6.736, 7.254, 5.86], [0.132, 9.915, 10.38], [0.376, 8.959, 7.91], [8.032, 5.595, 8.16], [9.531, 3.603, 8.721], [0.558, 3.048, 8.743], [3.46, 4.846, 8.741], [6.916, 9.828, 6.458], [6.592, 0.862, 18.748], [8.302, 1.489, 10.912], [0.179, 8.973, 6.312], [4.008, 6.889, 5.475], [3.392, 2.081, 8.763], [5.607, 4.732, 5.845], [1.304, 4.15, 11.509], [7.649, 8.38, 6.65], [3.836, 6.4, 8.618], [9.908, 4.815, 6.34], [5.872, 1.86, 6.196], [0.173, 9.558, 12.001], [5.21, 6.528, 7.767], [1.422, 7.712, 10.005], [8.368, 1.003, 12.592], [7.77, 8.082, 8.261], [6.442, 6.926, 11.971], [9.462, 7.026, 9.842], [9.162, 8.438, 6.013], [3.307, 0.58, 8.14], [8.012, 6.812, 9.234], [9.37, 10.26, 12.615], [0.694, 3.28, 12.684], [0.934, 4.253, 6.234], [2.77, 4.784, 11.815], [4.21, 3.451, 9.027], [7.303, 0.885, 9.873], [6.171, -0.058, 10.398], [1.114, 9.165, 9.327], [5.772, 10.047, 12.012], [0.987, 2.714, 5.613], [4.727, 3.815, 10.54], [1.383, 4.032, 7.764], [1.86, 5.415, 5.601], [4.829, 0.07, 7.889], [1.231, 3.159, 10.194], [6.882, 0.398, 12.846], [2.594, 0.757, 6.686], [7.766, 3.491, 6.681], [8.833, 2.204, 13.486], [0.278, 0.039, 5.805], [2.464, 6.873, 6.071], [4.319, 0.068, 12.26], [0.528, 1.597, 7.994], [0.208, 6.996, 10.852], [1.073, 1.298, 6.464], [3.448, -0.834, 20.534], [5.912, 2.513, 21.209], [9.485, 4.219, 20.823], [3.362, 7.77, 24.43], [1.892, 7.773, 23.037], [7.788, 0.463, 16.41], [9.863, 7.781, 22.83], [3.364, 0.768, 24.43], [1.58, 5.907, 19.457], [8.632, -0.608, 20.543], [10.332, 9.147, 17.166], [2.217, 9.521, 24.851], [2.941, 7.329, 19.837], [3.363, 4.266, 24.428], [11.28, 2.519, 23.314], [9.631, 1.56, 18.458], [8.617, 4.271, 24.414], [4.661, 6.018, 24.8], [6.026, 6.02, 23.324], [6.931, 0.798, 20.646], [4.66, 9.519, 24.805], [8.565, 2.157, 20.877], [2.708, 4.496, 20.41], [9.789, 2.594, 16.043], [9.863, 0.77, 22.832], [6.668, 5.446, 15.743], [1.895, 4.268, 23.031], [6.024, 9.52, 23.327], [6.985, 6.129, 19.584], [10.921, 5.878, 21.133], [10.586, 4.129, 19.087], [5.612, 5.961, 21.121], [4.609, 7.774, 22.844], [11.142, 2.62, 21.097], [0.872, 6.494, 17.475], [8.393, 6.22, 21.042], [5.823, 7.666, 19.149], [7.138, 7.771, 23.031], [6.027, 2.519, 23.324], [2.019, 2.786, 19.132], [3.872, 2.483, 19.469], [7.141, 0.768, 23.038], [4.295, 3.466, 15.94], [11.282, 6.02, 23.313], [4.637, 3.974, 20.564], [9.914, 6.023, 24.782], [7.47, 9.518, 24.849], [8.616, 7.771, 24.416], [9.866, 4.272, 22.829], [9.476, 7.991, 20.75], [2.216, 2.52, 24.851], [9.912, 9.523, 24.793], [4.613, 0.767, 22.844], [8.467, 7.485, 18.827], [9.698, 0.567, 16.717], [11.094, 9.518, 21.192], [8.618, 0.769, 24.42], [11.278, 9.523, 23.317], [4.661, 2.516, 24.8], [4.708, 8.028, 20.675], [10.116, 0.89, 20.583], [7.141, 4.271, 23.03], [7.471, 2.524, 24.845], [2.219, 6.017, 24.846], [9.045, 5.401, 17.126], [9.911, 2.522, 24.785], [2.159, 5.625, 16.216], [4.612, 4.266, 22.844], [8.93, 3.547, 17.787], [1.894, 0.771, 23.035], [7.472, 6.022, 24.844], [6.002, 9.561, 21.231], [5.323, 4.783, 16.774], [1.701, 9.222, 16.005], [1.244, 4.316, 15.096], [0.608, 0.117, 15.308], [2.943, 0.253, 13.402], [1.552, 9.987, 12.618], [4.115, 6.111, 16.388], [10.964, 7.844, 19.422], [7.98, 4.276, 19.414], [5.194, 1.027, 16.499], [5.478, 4.828, 18.707], [7.018, 2.921, 17.121], [10.204, 3.468, 14.348], [1.388, 0.675, 19.423], [2.213, 1.898, 17.169], [7.967, 6.24, 14.71], [1.713, 7.531, 15.289], [8.738, 7.565, 15.7], [2.438, 9.234, 17.742], [2.363, 4.547, 17.901], [1.946, 9.311, 19.616], [9.584, 7.269, 17.324], [9.18, 4.915, 14.275], [2.935, 1.92, 14.15], [3.517, 1.701, 15.91], [3.221, -0.391, 15.19]]}, "run_times": ["melt and quench of 2 cells with the learned potential PET-MAD, 64 runs (170 atoms): 2,083 to 6,668 s each on 4 vCPUs (AMD EPYC, Intel Xeon).", "r²SCAN relaxation, 128 runs (170 atoms): 102 to 1,479 s each on 16 vCPUs (AMD EPYC, Intel Xeon).", "HSE06 single point, 4 runs (170 atoms): 487 to 857 s each on 16 vCPUs (AMD EPYC, Intel Xeon)."]}